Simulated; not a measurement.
{"formula": "NaGaH3BP2O10", "space_group": "C2/c", "property": "Seebeck coefficient against doping and temperature", "of": {"carriers": "electrons"}, "method": {"name": "Boltzmann equation at a constant relaxation time, on r²SCAN's bands with spin–orbit coupling", "program": "The DFT code and BoltzTraP2 26.3.1", "known_error": "In our only tests with gaps over 1 eV in r²SCAN, on three oxides and TiCoSb, whose gaps reach 2.2 eV, it fell short of all 14 measured coefficients, typically by a third. Our checks add no k-points between the lines that a note describes, so a value can occasionally be off by several times what they show, above all where many bands cross near an edge, as in a supercell."}, "notes": ["Each mass is that of one parabolic band with as many electrons and the same conductivity or Seebeck coefficient.", "The values without an axis are for grains of all orientations side by side. In so low a symmetry the axes are the conductivity's principal ones, which are found anew at each doping and temperature.", "While one sign of carrier conducts, the coefficient depends on how the relaxation time changes with energy, and not on its length. The second set of values has scattering in proportion to the density of states, which in doped crystals missed measurements by more, nearly always falling short, and sometimes had the wrong sign.", "The highest power factor is sought among the dopings of 10¹⁷ to 10²¹ per cm³ that give the coefficient the carriers' own sign, and leave the Fermi level within 0.5 eV of the gap.", "Doping only moves the Fermi level in the static crystal's bands, which is crude at 10²¹ per cm³. Phonon drag and polarons are left out, and whether the crystal can be so doped or so heated isn't calculated.", "The remaining notes are on the crystal's structure and ground state.", "The gap in r²SCAN is typically 20 to 30% too narrow, by our tests."], "caution": "The crystal's structure or ground state is in some doubt; see the notes after the results.", "structure": {"cell": {"a": 10.395, "b": 8.114, "c": 9.074, "beta": 116.5}, "sites": [["Na", "4e", 0, 0.1351, 0.25], ["Ga", "4c", 0.25, 0.25, 0], ["H", "4d", 0.25, 0.25, 0.5], ["H", "8f", -0.0099, 0.3181, 0.9272], ["B", "4e", 0, 0.5298, 0.25], ["P", "8f", 0.2224, 0.0666, 0.6778], ["O", "8f", 0.0621, 0.3703, 0.9013], ["O", "8f", 0.1108, 0.4205, 0.2484], ["O", "8f", 0.1619, 0.1995, 0.5413], ["O", "8f", 0.1719, 0.1064, 0.11], ["O", "8f", 0.1743, 0.0983, 0.8105]], "relaxed_in": "r²SCAN", "starting_structure": "a measured one from the Crystallography Open Database"}, "values": {"net_doping_per_cm3": [1e+18, 1e+19, 1e+20, 1e+21], "seebeck_coefficient_microvolt_per_K": {"300 K": [-409, -218, -71, null], "600 K": [-500, -304, -129, null], "900 K": [-554, -357, -172, null]}, "seebeck_coefficient_with_scattering_by_density_of_states_microvolt_per_K": {"300 K": [-364, -177, -46, null], "600 K": [-452, -257, -90, null], "900 K": [-503, -306, -126, null]}, "seebeck_coefficient_by_axis_microvolt_per_K": {"best conducting": {"300 K": [null, -219, -72, null], "600 K": [-501, -306, -131, null], "900 K": [-556, -360, -175, null]}, "second": {"300 K": [-410, -218, -72, null], "600 K": [-501, -305, -130, null], "900 K": [-555, -358, -174, null]}, "third": {"300 K": [-408, -216, -69, null], "600 K": [-496, -300, -124, null], "900 K": [-547, -350, -164, null]}}, "conductivity_over_relaxation_time_1e18_per_ohm_m_s": {"300 K": [0.054, 0.54, 5.2, null], "600 K": [0.052, 0.52, 5.1, null], "900 K": [0.051, 0.51, 4.9, null]}, "conductivity_over_relaxation_time_by_axis_1e18_per_ohm_m_s": {"best conducting": {"300 K": [null, 0.61, 5.9, null], "600 K": [0.06, 0.6, 5.9, null], "900 K": [0.059, 0.59, 5.8, null]}, "second": {"300 K": [0.058, 0.58, 5.6, null], "600 K": [0.057, 0.57, 5.5, null], "900 K": [0.055, 0.55, 5.4, null]}, "third": {"300 K": [0.042, 0.42, 3.9, null], "600 K": [0.04, 0.4, 3.8, null], "900 K": [0.038, 0.38, 3.6, null]}}, "fermi_level_above_the_conduction_band_bottom_eV": {"300 K": [-0.06, 0.01, 0.14, null], "600 K": [-0.17, -0.05, 0.13, null], "900 K": [-0.31, -0.12, 0.1, null]}, "conductivity_mass_in_electron_masses": {"300 K": [0.52, 0.52, 0.55, null], "600 K": [0.54, 0.54, 0.56, null], "900 K": [0.55, 0.56, 0.57, null]}, "seebeck_mass_in_electron_masses": {"300 K": [0.52, 0.52, 0.53, null], "600 K": [0.53, 0.53, 0.53, null], "900 K": [0.53, 0.53, 0.54, null]}, "highest_power_factor_over_relaxation_time_1e10_W_per_m_K2_s": {"300 K": 3.0, "600 K": 8.4, "900 K": 15}, "doping_at_that_power_factor_per_cm3": {"300 K": 3e+19, "600 K": 1e+20, "900 K": 2e+20}, "seebeck_coefficient_at_that_power_factor_microvolt_per_K": {"300 K": -129, "600 K": -131, "900 K": -136}, "gap_of_these_bands_eV": 6.07}, "ground_state": {"method": "r²SCAN", "program": "dft", "energy_above_hull_meV_per_atom": 0, "magnetic_order": "none"}, "notes_on_the_results": {"notes": ["The bands have a gap of 6.07 eV, against a gap of 6.07 eV without spin–orbit coupling.", "Within 0.3 eV of their bottom, the conduction bands have minima at Γ (one valley).", "The sums count the calculated bands' states within 1.2 eV of the band edges, with BoltzTraP2's limit on the Fermi function's argument (fd._FD_XMAX) set to 60. For the second set, our script finds the mean squared velocity at each energy in bins of 0.005 meV, on up to eight randomly shifted k-meshes.", "BoltzTraP2 interpolated the bands from 787 k-points that symmetry leaves distinct, and misses further points near the edges by about 1 meV. The crystal's lattice planes lie up to 8.1 Å apart, so each k-point near a band edge was put on a line of 16 across the zone, at right angles to those planes. As a check, the sums were repeated with lines of half as many, and with a Fourier series that is smoother from one line to the next, each time with other random shifts. That changes the given tables of Seebeck coefficients and conductivities by 5% or less, with a coefficient's size taken as at least 86 μV/K and at most 500. Any that it changes by over 5%, or doesn't give, is null, as is an axis's coefficient wherever its conductivity is. So is any mass or power factor that rests on one, or itself changes by over 10%, or whose best doping isn't settled.", "A Seebeck coefficient is also null where the Fermi level would lie over 0.5 eV beyond the gap, which wasn't calculated.", "The remaining notes are on the crystal's structure and ground state.", "Learned potentials relaxed some other structures of this formula and put them higher, and DFT didn't calculate them, so one may still be lower."]}, "run_times": {"this_property": ["r²SCAN+SOC single point with band energies, 3 runs (36 atoms, 32 k-points): from 16 s (bands at 12 k-points) to 51 s (bands at 77 k-points) on 16 vCPUs, summing to 1.7 min.", "r²SCAN+SOC single point with band energies, 4 runs (36 atoms, 32 k-points): from 3.9 min (bands at 173 k-points) to 4.3 min (bands at 172 k-points) on 16 vCPUs (Intel Xeon), summing to 16 min.", "BoltzTraP2, band interpolation and Boltzmann transport, 3 runs (36 atoms, 16 bands): from 23 s to 25 s (both of those: 787 irreducible k-points) on 4 vCPUs (Intel Xeon), summing to 73 s.", "BoltzTraP2, band interpolation and search for valleys (36 atoms, 16 bands, 103 irreducible k-points): 3 s on 4 vCPUs (AMD EPYC).", "Together these used 4.9 vCPU-hours."]}}